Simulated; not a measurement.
{"formula": "Sr3MnSi2O8", "space_group": "P-3m1", "property": "Bader charges", "method": {"name": "r²SCAN+U (U = 1.7 eV on Mn), with Bader's analysis of the density", "program": "our DFT code", "known_error": "In our tests on over 100 crystals, our DFT code's and VASP's mean charges of an element differed by 0.01 e in the median, and by about 0.3 e at most, in perchlorates, where our DFT code's match a calculation with all the electrons."}, "notes": ["Sites are numbered by element in the order of the structure's list, and are given only where an element's atoms differ by 0.05 e or more.", "A Bader charge is not an oxidation state: in a salt it's usually smaller, and in an alloy it also counts how the atoms share the space.", "Our own script averages the atoms' charges, and gives any maximum of the density on a bond between two like atoms of a non-metal or metalloid to those atoms.", "The remaining notes are on the crystal's structure and ground state.", "In our tests on oxides of divalent Mn or Ni, the gap in r²SCAN with a U was mostly too narrow, by up to 1.8 eV.", "r²SCAN+U can choose the wrong magnetic order, or give one to a crystal that really has none."], "structure": {"cell": {"a": 5.519, "c": 6.988}, "sites": [["Sr", "1a", 0, 0, 0], ["Sr", "2d", "1/3", "2/3", 0.3425], ["Mn", "1b", 0, 0, 0.5], ["Si", "2d", "1/3", "2/3", 0.7852], ["O", "2d", "1/3", "2/3", 0.0131], ["O", "6i", 0.1754, 0.8246, 0.6928]], "relaxed_in": "r²SCAN+U (U = 1.7 eV on Mn)", "starting_structure": "a calculated one from the Alexandria database"}, "values": {"mean_charges_e": {"Sr": 1.64, "Mn": 1.57, "Si": 3.3, "O": -1.64}, "charges_of_unlike_sites_e": {"Sr1": 1.69, "Sr2": 1.62}, "mean_basin_volumes_Å3": {"Sr": 16.5, "Mn": 9.2, "Si": 2.8, "O": 15.0}}, "ground_state": {"method": "r²SCAN+U", "program": "our DFT code", "energy_above_hull_meV_per_atom": 15, "magnetic_order": "antiferromagnetic"}, "run_times": {"this_property": ["Our DFT code, r²SCAN+U single point with Bader charges (28 atoms, 144 k-points, spin-polarised): 56 s on 16 vCPUs (AMD EPYC)."]}}